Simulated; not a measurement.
{"formula": "InTe", "space_group": "R3m", "property": "band gap under pressure", "method": {"name": "r²SCAN+rVV10, from cells of slightly less and more volume with the shape and atoms relaxed, at 0 K", "program": "dft", "known_error": "In our tests of r²SCAN on nine mostly stiff crystals without moments, the gap's dE/d ln V was on average 1.0 eV from the measured one and its dE/dP 7 meV per GPa, though a soft crystal's error per GPa can be many times that."}, "notes": ["Its molecules, chains or layers are only weakly bound to one another, so the modulus, and any slope per GPa, is rough.", "The slopes leave out spin–orbit coupling, which can change them.", "The remaining notes are on the crystal's structure and ground state.", "Without spin–orbit coupling, a narrow gap in r²SCAN+rVV10 of a compound of Sb, Te, Hg or Tl can be too wide as well as too narrow."], "caution": "Some of these results are doubtful; see the notes after them.", "values": {"gap_slope_with_pressure_meV_per_GPa": null, "gap_slope_with_log_volume_eV": null, "least_direct_gap_slope_with_log_volume_eV": 0.2, "hydrostatic_bulk_modulus_GPa": 21.1}, "measured": ["Measured on InTe (I4/mcm): bulk modulus 28.7 GPa (high-pressure diffraction)."], "structure": {"cell": {"a": 4.312, "c": 26.659}, "sites": [["In", "3a", 0, 0, 0], ["In", "3a", 0, 0, 0.1042], ["Te", "3a", 0, 0, 0.2816], ["Te", "3a", 0, 0, 0.4894]], "relaxed_in": "r²SCAN+rVV10", "starting_structure": "a calculated one from the Open Quantum Materials Database"}, "ground_state": {"method": "r²SCAN+rVV10", "program": "dft", "energy_above_hull_meV_per_atom": 0, "band_gap_eV": 0.72, "band_gap_with_spin_orbit_eV": 0.62, "magnetic_order": "none"}, "notes_on_the_results": {"notes": ["With 2% less and more volume (steps of 0.02 in ln V), and the shape and atoms relaxed, the pressure changes by +0.47 and −0.38 GPa, which is a bulk modulus of 21.1 GPa. Each 1% of volume changes a by 0.19% and c by 0.61%.", "The r²SCAN+rVV10 gap changes by −72 meV when squeezed and by +41 meV when stretched. Those make no single slope, as the bottom of the conduction bands moves to another k-point when stretched. The squeezed side alone gives a dE/d ln V of 3.61 eV and the stretched side 2.05, and neither counts as a result.", "The least direct gap changes by −2 meV when squeezed and by +6 meV when stretched, so its dE/d ln V is 0.20 eV and its dE/dP is −9.3 meV per GPa. The two sides differ, so that slope is rough.", "A slope of under 1 eV in the volume is within the method's error, so even its sign is unsure."]}, "run_times": {"this_property": ["r²SCAN+rVV10 relaxation in a fixed cell, 7 runs (4 atoms, 338 k-points): from 12 s (1 step) to 23 s (4 steps) on 4 vCPUs (AMD EPYC), summing to 2.3 min.", "r²SCAN+rVV10 single point with band energies, 3 runs (4 atoms, 196 k-points, bands at 39 k-points): 10 to 11 s each on 4 vCPUs (AMD EPYC), summing to 32 s.", "Together these used 11 vCPU-minutes."]}}